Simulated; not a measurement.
{"formula": "Tl3PbZn2F9", "space_group": "P-3m1", "property": "electric field gradients and quadrupole couplings", "method": {"name": "r²SCAN", "program": "dft", "known_error": "In our tests on 74 crystals, 83 quadrupole couplings of various elements lay typically 10% from the measured ones, and within 25% four times in five, though small ones can be far off."}, "notes": ["The gradients are for atoms at rest. Vzz is the tensor's principal value of largest size. A coupling is the size of eQVzz/h, for the isotope's tabulated quadrupole moment Q (Stone, IAEA, INDC(NDS)-0833, 2021). A site's number counts its element's sites in the structure's order.", "Spin–orbit coupling is left out, which can move the gradients at and beside Tl and Pb. In our tests it moved some heavy elements' by next to nothing, and Bi's in Bi₂Se₃ by over half.", "We haven't compared a gradient at Tl1, Tl2 and Pb with measurement, so the known error doesn't cover it.", "The remaining notes are on the crystal's structure and ground state.", "Without spin–orbit coupling, the gap in r²SCAN of a halide of Tl or Pb is typically about 10% too narrow.", "With spin–orbit coupling a gap in r²SCAN is usually too narrow, so it needn't be nearer the real one than the gap without."], "values": {"sites": {"Tl1": {"Vzz_1e21_V_per_m2": -1.48, "asymmetry": 0.0}, "Tl2": {"Vzz_1e21_V_per_m2": 1.32, "asymmetry": 0.0}, "Pb": {"Vzz_1e21_V_per_m2": -11.7, "asymmetry": 0.0}, "Zn": {"Vzz_1e21_V_per_m2": 0.77, "asymmetry": 0.0, "Vzz_axis": "along c", "isotope": "67Zn", "quadrupole_coupling_size_MHz": 2.26, "highest_NQR_line_MHz": 0.679}, "F1": {"Vzz_1e21_V_per_m2": 7.95, "asymmetry": 0.28}, "F2": {"Vzz_1e21_V_per_m2": 6.65, "asymmetry": 0.18}}}, "structure": {"cell": {"a": 6, "c": 7.836}, "sites": [["Tl", "1a", 0, 0, 0], ["Tl", "2d", "1/3", "2/3", 0.2877], ["Pb", "1b", 0, 0, 0.5], ["Zn", "2d", "1/3", "2/3", 0.8476], ["F", "3e", 0.5, 0, 0], ["F", "6i", 0.175, 0.825, 0.7045]], "relaxed_in": "r²SCAN", "starting_structure": "a calculated one from the Alexandria database"}, "ground_state": {"method": "r²SCAN", "program": "dft", "energy_above_hull_meV_per_atom": 26, "magnetic_order": "none"}, "run_times": {"this_property": ["r²SCAN single point with electric field gradients (15 atoms, 240 k-points): 18 s on 4 vCPUs (Intel Xeon)."]}}